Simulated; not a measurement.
{"formula": "W2Fe5SiB2", "space_group": "P4/mbm", "property": "vacancy", "of": {"defect": "B vacancy", "charge": 0}, "method": {"name": "r²SCAN supercell, relaxed in a fixed cell", "program": "dft", "known_error": "In 25 pure metals the vacancy's energy was 0.3 eV from the measured one on average and up to 1.1 eV off; no alloy or metallic compound was checked, and of magnetic compounds only two oxides, whose O vacancies were 0.3 and 0.9 eV too high."}, "notes": ["It is in an antiferromagnetic supercell of 80 atoms that repeats every 10.2 Å.", "In the compound the chemical potential of B is at most its element's, and wherever it is lower, the vacancy costs less by as much.", "The values leave out spin–orbit coupling.", "The remaining notes are on the crystal's structure and ground state.", "r²SCAN puts the magnetic metals Cr, Fe and Co too low in energy beside many of their compounds, so one that has been made can seem unstable, most of all where that element is among its competing phases.", "r²SCAN can give a metal moments that are too large, or that the real one lacks, and can choose the wrong order."], "values": {"formation_energy_with_its_atom_put_in_its_element_eV": 1.9, "the_same_with_no_atom_moved_eV": 2.06, "element_as": "α-rhombohedral B (space group R-3m)", "change_of_net_moment_muB": 0.0}, "structure": {"cell": {"a": 8.624, "c": 2.764}, "sites": [["W", "4g", 0.1781, 0.6781, 0], ["Fe", "2c", 0, 0.5, 0.5], ["Fe", "8j", 0.0627, 0.213, 0.5], ["Si", "2a", 0, 0, 0], ["B", "4g", 0.3769, 0.8769, 0]], "relaxed_in": "r²SCAN", "starting_structure": "a calculated one from the Alexandria database"}, "ground_state": {"method": "r²SCAN", "program": "dft", "energy_above_hull_meV_per_atom": 121, "magnetic_order": "antiferromagnetic"}, "notes_on_the_results": {"notes": ["Relaxing moves the nearest atoms: 6 Fe by 0.01 Å inwards; 1 W by 0.02 Å inwards.", "A learned potential (PET-OMat) gave DFT its first guess, and found no other low minimum by pushing the atoms around this vacancy."]}, "run_times": {"this_property": ["The learned potential PET-OMat, relaxations of a supercell with a vacancy (79 atoms, 1 defect position): 33 s on 16 vCPUs (AMD EPYC).", "r²SCAN relaxation in a fixed cell, 2 runs (3×3×3 k-mesh, spin-polarised): 3.9 min (80 atoms, 5 steps) and 4.9 min (79 atoms, 4 steps) on 16 vCPUs.", "r²SCAN single point, 4 runs (spin-polarised): from 31 s (40 atoms, 54 k-points) to 18 min (79 atoms, 192 k-points) on 16 vCPUs (Intel Xeon), summing to 26 min.", "Together these used 9.5 vCPU-hours.", "Its runs, timed or not, include those on the perfect crystal, but not any shared ones behind its element's energy."]}}